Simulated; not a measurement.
{"formula": "PtAu2F8", "space_group": "P-1", "property": "Bader charges", "method": {"name": "r²SCAN+rVV10, with Bader's analysis of the density", "program": "our DFT code", "known_error": "In our tests on over 100 crystals, our DFT code's and VASP's mean charges of an element differed by 0.01 e in the median, and by about 0.3 e at most, in perchlorates, where our DFT code's match a calculation with all the electrons."}, "notes": ["Sites are numbered by element in the order of the structure's list, and are given only where an element's atoms differ by 0.05 e or more.", "A Bader charge is not an oxidation state: in a salt it's usually smaller, and in an alloy it also counts how the atoms share the space.", "Our own script averages the atoms' charges, and gives any maximum of the density on a bond between two like atoms of a non-metal or metalloid to those atoms.", "The values leave out spin–orbit coupling."], "caution": "The crystal's structure or ground state is in some doubt; see the notes after the results.", "structure": {"cell": {"a": 5.386, "b": 5.648, "c": 6.161, "alpha": 82.35, "beta": 76.6, "gamma": 56.22}, "sites": [["Pt", "1a", 0, 0, 0], ["Au", "2i", 0.2531, 0.5163, 0.5904], ["F", "2i", 0.1634, 0.93, 0.2663], ["F", "2i", 0.2153, 0.4015, 0.32], ["F", "2i", 0.2862, 0.614, 0.8807], ["F", "2i", 0.2661, 0.1193, 0.8391]], "relaxed_in": "r²SCAN+rVV10", "starting_structure": "a calculated one from the Alexandria database"}, "values": {"mean_charges_e": {"Pt": 2.05, "Au": 1.17, "F": -0.55}, "charges_of_unlike_sites_e": {"F1": -0.59, "F2": -0.52, "F3": -0.51, "F4": -0.58}, "mean_basin_volumes_Å3": {"Pt": 12.2, "Au": 18.0, "F": 12.9}}, "ground_state": {"method": "r²SCAN+rVV10", "program": "our DFT code", "energy_above_hull_meV_per_atom": 46, "magnetic_order": "none"}, "notes_on_the_results": {"notes": ["The remaining notes are on the crystal's structure and ground state.", "In r²SCAN+rVV10, a gap as narrow as this crystal's is often half the real one, or less."]}, "run_times": {"this_property": ["Our DFT code, r²SCAN+rVV10 single point with Bader charges (11 atoms, 252 k-points): 14 s on 16 vCPUs (AMD EPYC)."]}}